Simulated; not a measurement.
{"formula": "Hf2TiAgN", "space_group": "P4/mmm", "property": "orbital make-up of the electronic states", "method": {"name": "r²SCAN, with Löwdin's projections of the states", "program": "our DFT code", "known_error": "In our tests on 61 crystals, our DFT code and VASP agreed within 0.05 eV on a centre and 1 point on a share nine times in ten, but another choice of orbitals often changes a share by 10 to 60% of itself, and typically moves a centre by 0.1 eV, or by 0.3 for an early metal's d and 0.7 for a metal's p."}, "notes": ["Our DFT code projects the states on free atoms' orbitals, made orthogonal by Löwdin's method, and our own script averages over energy, so counts and shares are approximate.", "A shell's centre is the mean energy of the middle 80% of its filled states, over all its element's atoms, and its marks are the means around their 10% and 90% points. Its count includes its share of the bonds, so a formally empty shell has one too.", "What a shell has below the lowest energy that is counted, as in the 2s bands of N, O and F, is left out, so its count can be short.", "Energies are from the Fermi level, and states are counted down to −12 eV. A shell may have gaps between its marks, so its centre is a mean and needn't be a level. Weight in a distant band can pull a mark far out, and the centre too.", "Densities of states are of both spins, and are converged to about 5%, except beside narrow peaks and in dips. Those at the Fermi level are averaged over about 0.1 eV, so beside a steep edge they take in its tail.", "The rest of the states lies in shells that aren't named, such as most elements' outer s, or in no orbital, as between the atoms. Most metals' empty p shells aren't projected on, so their neighbours' counts and shares take in part of that weight.", "These states are calculated without spin–orbit coupling, which would split Hf 5d.", "The remaining notes are on the crystal's structure and ground state.", "r²SCAN can give a metal moments that are too large, or that the real one lacks, and can choose the wrong order."], "structure": {"cell": {"a": 4.427, "c": 4.109}, "sites": [["Hf", "2e", 0, 0.5, 0.5], ["Ti", "1a", 0, 0, 0], ["Ag", "1c", 0.5, 0.5, 0], ["N", "1b", 0, 0, 0.5]], "relaxed_in": "r²SCAN", "starting_structure": "a calculated one from the Alexandria database"}, "values": {"filled_shells": {"Hf 5d": {"electrons_per_atom": 2.9, "centre_eV": -2.37, "lower_mark_eV": -6.0, "upper_mark_eV": -0.5}, "Ti 3d": {"electrons_per_atom": 2.8, "centre_eV": -1.73, "lower_mark_eV": -5.7, "upper_mark_eV": -0.3}, "Ag 4d": {"electrons_per_atom": 9.6, "centre_eV": -5.25, "lower_mark_eV": -5.6, "upper_mark_eV": -4.6}, "N 2p": {"electrons_per_atom": 4.1, "centre_eV": -5.5, "lower_mark_eV": -7.0, "upper_mark_eV": -4.0}}, "states_at_the_fermi_level_per_eV_per_atom": 0.37, "mean_states_per_eV_per_atom_in_ranges_from_the_fermi_level": {"−1.5 to 0 eV": 0.75, "−0.3 to 0 eV": 0.46, "0 to 0.3 eV": 0.39, "0 to 1.5 eV": 0.68}, "shares_at_the_fermi_level_percent": {"Hf 5d": 52, "Ti 3d": 37, "Ag 4d": 5, "N 2p": 2, "the rest": 4}, "states_at_the_fermi_level_per_eV_per_atom_of_its_element": {"Hf 5d": 0.49, "Ti 3d": 0.7, "Ag 4d": 0.088, "N 2p": 0.036}}, "ground_state": {"method": "r²SCAN", "program": "our DFT code", "energy_above_hull_meV_per_atom": 75, "magnetic_order": "antiferromagnetic"}, "notes_on_the_results": {"notes": ["Within 1.5 eV of the Fermi level the density of states, per eV and atom and averaged over about 0.1 eV, is highest (1.05) at +1.00 eV. Within 1.5 eV of the Fermi level it is lowest (0.35) at −0.10 eV."]}, "run_times": {"this_property": ["Our DFT code, r²SCAN single point with density of states (10 atoms, 288 k-points, 1,920-point k-mesh for the density of states, spin-polarised): 65 s on 16 vCPUs (Intel Xeon)."]}}